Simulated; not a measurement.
{"formula": "CaNb4O11", "space_group": "P6_322", "property": "refractive index and optical absorption", "method": {"name": "r²SCAN by independent particles, moved to HSE06's gap, without excitons, local fields, phonons or spin–orbit coupling", "program": "dft", "known_error": "In our tests on 54 crystals with direct gaps over 1.2 eV, it missed the refractive index measured below the gap by 3% on average, while Abbe numbers were about a quarter too high, and absorption near the edge was often only half the measured."}, "notes": ["The onsets share the error of HSE06's gap. In our tests on 35 oxides of early transition metals to which it gave over 4 eV, HSE06's gap was always wider than the measured one, mostly an edge of absorption, by 1.0 eV on average.", "Coordinates of k are in the reciprocal axes of the conventional cell.", "The remaining notes are on the crystal's structure and ground state.", "In a wide-gap oxide of Ti, V, Nb, Ta, Mo or W, the gap in r²SCAN is typically 0 to 15% below the measured edge of absorption, by our tests."], "caution": "Some of these results are doubtful; see the notes after them.", "structure": {"cell": {"a": 6.235, "c": 12.281}, "sites": [["Ca", "2c", "1/3", "2/3", 0.25], ["Nb", "2d", "1/3", "2/3", 0.75], ["Nb", "6g", 0.6426, 0, 0], ["O", "4f", "1/3", "2/3", 0.0345], ["O", "6g", 0.2436, 0, 0], ["O", "12i", 0.0546, 0.4368, 0.6553]], "relaxed_in": "r²SCAN", "starting_structure": "a guess, made by putting other elements into another crystal's structure, and relaxing or resizing it with learned potentials"}, "values": {"refractive_index_at_long_wavelengths": 2.23, "electronic_permittivity": 4.98, "refractive_index_at_589_nm": 2.31, "refractive_index_at_589_nm_by_polarisation": {"across c": 2.28, "along c": 2.37}, "birefringence_at_long_wavelengths": 0.074, "birefringence_at_589_nm": 0.085, "abbe_number": 21, "onset_of_direct_absorption_at_1_per_μm_eV": 4.34, "onset_above_band_gap_eV": 0.1, "onset_of_direct_absorption_at_10_per_μm_eV": 4.65, "direct_absorption_at_589_nm_per_μm": 0, "efficiency_of_an_ideal_solar_cell_0.5_μm_thick_by_direct_absorption_percent": 0.0}, "ground_state": {"method": "r²SCAN", "program": "dft", "energy_above_hull_meV_per_atom": 2, "magnetic_order": "none"}, "notes_on_the_results": {"notes": ["Every transition is moved up by 1.01 eV, which makes the least direct gap 4.32 eV, as in HSE06. The band gap in HSE06 is 4.24 eV, and without phonons nothing is absorbed between the two.", "The transition across r²SCAN's least direct gap, at a point near k = (0, 0, 0.25), is weak: its Kane energy 2|p|²/m is 0.21 eV, as a mean over polarisations (0.00 across c and 0.64 along c). That is summed over the 2 transitions within about 0.03 eV of the lowest. The first transition at that point whose mean Kane energy is 1 eV or more lies 0.87 eV higher.", "The polarisations' onsets lie close together: their spread, from where one reaches 1 per μm to where all do, is 0.06 eV.", "Up to 11 eV, the mean ε₂, smoothed, has peaks of 9.7 at 5.4 eV and 4.5 at 8.1 eV.", "Spin–orbit coupling, which is left out, narrows the band gap by 0.06 eV, and may move the onsets by as much."]}, "run_times": {"this_property": ["HSE06 single point with band energies (32 atoms, 18 k-points, bands at 2 k-points): 47 s on 16 vCPUs (AMD EPYC).", "r²SCAN single point with independent-particle optics, 2 runs (32 atoms, 75 k-points): 45 s (1 k-point for the optics, 99 empty bands) and 11 min (141 empty bands) on 4 vCPUs (AMD EPYC).", "Together these used 58 vCPU-minutes."]}}